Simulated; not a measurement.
{"formula": "Co2P3O10", "space_group": "P-1", "property": "altermagnetism and spin splitting", "method": {"name": "r²SCAN+U (U = 2.3 eV on Co)", "program": "dft", "known_error": "Its classing of a given order agreed with a second analysis for all 137 antiferromagnets in our tests, so it is as sure as the calculated order and structure."}, "notes": ["These values belong to the calculated collinear order, which may well not be the real one, and another order would have others.", "The remaining notes are on the crystal's structure and ground state.", "In our tests on oxides, the gap in r²SCAN with a U missed measured ones by 0.5 eV on average, and was about as often too wide as too narrow.", "r²SCAN+U can choose the wrong magnetic order, or give one to a crystal that really has none."], "caution": "The crystal's structure or ground state is in some doubt; see the notes after the results.", "structure": {"cell": {"a": 7.734, "b": 7.763, "c": 9.861, "alpha": 88.29, "beta": 116.52, "gamma": 118.84}, "sites": [["Co", "2i", 0.2905, 0.284, 0.494], ["Co", "2i", 0.2945, 0.8152, 0.012], ["P", "2i", 0.1693, 0.5459, 0.2444], ["P", "2i", 0.1846, 0.9308, 0.2569], ["P", "2i", 0.2029, 0.0832, 0.7508], ["O", "2i", 0.0664, 0.1141, 0.8246], ["O", "2i", 0.0734, 0.6386, 0.8225], ["O", "2i", 0.0451, 0.8905, 0.627], ["O", "2i", 0.1621, 0.7286, 0.3086], ["O", "2i", 0.333, 0.5145, 0.3848], ["O", "2i", 0.2377, 0.5996, 0.1214], ["O", "2i", 0.2474, 0.9583, 0.1295], ["O", "2i", 0.3137, 0.2719, 0.7015], ["O", "2i", 0.3401, 0.1004, 0.3977], ["O", "2i", 0.3813, 0.0604, 0.898]], "relaxed_in": "r²SCAN+U (U = 2.3 eV on Co)", "starting_structure": "a calculated one from the Materials Project"}, "values": {"is_altermagnet": false, "largest_spin_moment_within_a_sphere_μB": 2.92}, "ground_state": {"method": "r²SCAN+U", "program": "dft", "energy_above_hull_meV_per_atom": 52, "magnetic_order": "antiferromagnetic", "kind_of_order_is_decided_in_this_method": false}, "notes_on_the_results": {"notes": ["In the calculated order, spins are opposed in all of the Co2–Co2 pairs at 3.20 Å and in all of the Co1–Co1 pairs at 3.31 Å. An element's sites are numbered as they come in the structure. The real crystal's pattern can be another.", "It isn't an altermagnet, since an inversion takes one spin's atoms to the other's, which makes the two spins' bands the same at every k-point. None of the orders that were searched is one.", "The remaining notes are on the crystal's structure and ground state.", "The crystal's relaxation moved far from the starting structure.", "Another structure of this formula, one from the Materials Project in space group P2_1/m, lies 26 meV per atom below the crystal."]}}